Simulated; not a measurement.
{"formula": "CrAu4", "space_group": "I4/m", "property": "Raman spectrum", "method": {"name": "harmonic modes at Γ, from force constants by displacements in r²SCAN", "program": "The DFT code, with our own scripts for the modes and their symmetries", "known_error": "In our tests on 8 metals, half of 23 measured Raman lines were met within 2.1%, but three were 13 to 15% off."}, "notes": ["The lines' areas aren't calculated.", "Scattering by magnons is left out.", "The k-points can move a metal's low modes far: in our tests a denser mesh raised one by half in one metal, and made a large imaginary one real in another.", "The values leave out spin–orbit coupling.", "The remaining notes are on the crystal's structure and ground state.", "r²SCAN can give a metal moments that are too large, or that the real one lacks, and can choose the wrong order."], "caution": "Some of these results are doubtful; see the notes after them.", "structure": {"cell": {"a": 6.444, "c": 4.108}, "sites": [["Cr", "2a", 0, 0, 0], ["Au", "8h", 0.2031, 0.397, 0]], "relaxed_in": "r²SCAN", "starting_structure": "a calculated one from the Materials Project"}, "values": {"lines_allowed_by_symmetry": 5, "strongest_line_cm-1": null, "strongest_line_percent_of_area": null, "strongest_line_efficiency_1e-9_per_cm_per_sr": null, "total_efficiency_1e-9_per_cm_per_sr": null, "lines": [{"frequency_cm-1": 66, "symmetry": "Bg", "kinetic_energy_and_motion": "Au 100%"}, {"frequency_cm-1": 81, "symmetry": "Ag", "kinetic_energy_and_motion": "Au 100%"}, {"frequency_cm-1": 103, "symmetry": "Eg", "kinetic_energy_and_motion": "Au 100%"}, {"frequency_cm-1": 125, "symmetry": "Ag", "kinetic_energy_and_motion": "Au 100%"}, {"frequency_cm-1": 138, "symmetry": "Bg", "kinetic_energy_and_motion": "Au 100%"}], "optical_modes_by_where_symmetry_allows_them": {"Raman": "2Ag + 2Bg + Eg", "infrared": "Au + 2Eu", "neither Raman nor infrared": "Bu"}}, "ground_state": {"method": "r²SCAN", "program": "dft", "energy_above_hull_meV_per_atom": 0, "magnetic_order": "antiferromagnetic"}, "notes_on_the_results": {"notes": ["In r²SCAN the crystal has no gap, so any laser would be in resonance.", "A separate calculation of its harmonic spectrum, by frozen waves, found no imaginary mode at its own wavevectors."]}, "run_times": {"this_property": ["r²SCAN finite-difference Γ-point phonons with their ground state (10 atoms, 504 k-points, spin-polarised): 9.4 min on 16 vCPUs (AMD EPYC)."]}}